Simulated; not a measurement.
{"formula": "CoCl2·H2O", "space_group": "Pna2_1", "property": "band gap and magnetic moments under pressure", "method": {"name": "r²SCAN+U+rVV10 (U = 2.3 eV on Co), from cells of slightly less and more volume with the shape and atoms relaxed, at 0 K", "program": "dft", "known_error": "In our tests of r²SCAN on nine mostly stiff crystals without moments, the gap's dE/d ln V was on average 1.0 eV from the measured one and its dE/dP 7 meV per GPa, though a soft crystal's error per GPa can be many times that, and those tests say nothing of a magnet's slopes."}, "notes": ["Its molecules, chains or layers are only weakly bound to one another, so the modulus, and any slope per GPa, is rough.", "The remaining notes are on the crystal's structure and ground state.", "In our tests on five chlorides and bromides, the gap in r²SCAN with a U was up to 1.5 eV too narrow.", "r²SCAN+U+rVV10 can choose the wrong magnetic order, or give one to a crystal that really has none.", "With a U, an order of the d orbitals can distort a crystal far more than it really does."], "caution": "Some of these results are doubtful; see the notes after them.", "values": {"gap_slope_with_pressure_meV_per_GPa": -26.4, "gap_slope_with_log_volume_eV": 0.8, "least_direct_gap_slope_with_log_volume_eV": 0.17, "log_moment_slope_with_log_volume": 0.0, "hydrostatic_bulk_modulus_GPa": 30.3}, "structure": {"cell": {"a": 8.766, "b": 11.14, "c": 3.503}, "sites": [["Co", "4a", 0.179, 0.0206, 0], ["O", "4a", 0.1646, 0.6513, 0.4928], ["H", "4a", 0.0549, 0.6402, 0.5158], ["H", "4a", 0.1899, 0.7362, 0.5119], ["Cl", "4a", 0.0316, 0.1281, 0.4977], ["Cl", "4a", 0.1892, 0.4101, 0.0025]], "relaxed_in": "r²SCAN+U+rVV10 (U = 2.3 eV on Co)", "starting_structure": "a measured one from the Crystallography Open Database"}, "ground_state": {"method": "r²SCAN+U+rVV10", "program": "dft", "energy_above_hull_meV_per_atom": 0, "band_gap_eV": 3.21, "magnetic_order": "antiferromagnetic"}, "notes_on_the_results": {"notes": ["With 2% less and more volume (steps of 0.02 in ln V), and the shape and atoms relaxed, in the same magnetic order, the pressure changes by +0.64 and −0.57 GPa, which is a bulk modulus of 30.3 GPa. Each 1% of volume changes a by 0.28%, b by 0.44% and c by 0.28%.", "The r²SCAN+U+rVV10 gap changes by −17 meV when squeezed and by +15 meV when stretched, so dE/d ln V is 0.80 eV and dE/dP is −26.4 meV per GPa.", "The least direct gap changes by −4 meV when squeezed and by +3 meV when stretched, so its dE/d ln V is 0.17 eV and its dE/dP is −5.6 meV per GPa.", "The integral of the spin density's size, which is 0.51 μB per atom, changes by 0.00% when squeezed and by 0.00% when stretched, so d ln m/d ln V is 0.00.", "Its elastic constants didn't settle whether the structure is mechanically stable, and these results are for it with its symmetry kept.", "A slope of under 1 eV in the volume is within the method's error, so even its sign is unsure.", "The remaining notes are on the crystal's structure and ground state.", "The crystal's relaxation began in space group Pnma with 24 atoms in the primitive cell, and didn't keep that symmetry."]}, "run_times": {"this_property": ["r²SCAN+U+rVV10 relaxation in a fixed cell, 6 runs (24 atoms, 144 k-points, spin-polarised): from 56 s (1 step) to 8.4 min (6 steps) on 16 vCPUs (AMD EPYC), summing to 25 min.", "r²SCAN+U+rVV10 single point with band energies, 3 runs (24 atoms, 144 k-points, bands at 49 k-points, spin-polarised): 51 to 98 s each on 16 vCPUs (AMD EPYC), summing to 3.5 min.", "Together these used 7.7 vCPU-hours."]}}